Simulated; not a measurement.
{"formula": "SnGe3Te4", "space_group": "R3m", "property": "surface energy and work function", "of": {"face": "(0 1 -1 2)", "terminations": ["half a plane of Te, with Ge at 1.90 Å beneath it as cut", "half a plane of Te, with 2 Ge at 0.31 Å beneath it as cut"]}, "method": {"name": "r²SCAN+rVV10 on a slab", "program": "dft", "known_error": "In our r²SCAN tests, work functions were 0.2 eV too low on average and up to 0.7 (37 faces of 16 crystals), and five elements' mean surface energies within 21% of measurement; compounds' are untested."}, "notes": ["The surface stress is rough: in our test on one face of a metal, it went from 0.8 to 1.9 N/m with the mesh and the thickness.", "The cut leaves half of one plane on each side, and a face that ends in a whole plane can have very different values.", "The slab's two sides differ, so its energy and stress are their means, and any pair of numbers is in the order of the terminations.", "The slab is bare and stoichiometric. A learned potential (PET-OMat) chose its cut and starting positions, from which r²SCAN+rVV10 relaxed it, with its middle held. A reconstruction may have been missed, and no other thickness was tried.", "The values leave out spin–orbit coupling.", "The remaining notes are on the crystal's structure and ground state.", "The ground state's two gaps alone don't show whether spin–orbit coupling has inverted the bands."], "caution": "Some of these results are doubtful; see the notes after them.", "values": {"mean_surface_energy_J_per_m2": 0.53, "work_function_eV": null, "mean_tensile_surface_stress_averaged_over_directions_N_per_m": 0.7, "outer_atoms_move_out_from_slab_middle_A": [{"Te": -0.07}, {"Te": 0.03}]}, "structure": {"cell": {"a": 8.494, "c": 11.069}, "sites": [["Sn", "3a", 0, 0, 0], ["Ge", "9b", 0.1666, 0.8334, 0.315], ["Te", "3a", 0, 0, 0.5189], ["Te", "9b", 0.1694, 0.8306, 0.8517]], "relaxed_in": "r²SCAN+rVV10", "starting_structure": "an ordered model of a disordered alloy, made by putting other elements into a structure from the Materials Project or the Crystallography Open Database and relaxing it with the learned potential PET-OMat", "slab": {"atoms": 48, "thickness_A": 13.3, "surface_cell": {"a": 8.49, "b": 12.27, "gamma": 90.0}}}, "ground_state": {"method": "r²SCAN+rVV10", "program": "dft", "energy_above_hull_meV_per_atom": 38, "magnetic_order": "none"}, "notes_on_the_results": {"notes": ["The crystal has next to no gap, but the slab has one of 0.23 eV, and its Fermi level is taken at the middle of that. So its levels are unreliable, and aren't given as values.", "The cut breaks 3.8 Ge–Te (2.83 Å) and 3.8 Sn–Te (2.98 to 3.16 Å) bonds per nm², besides 11.5 Ge–Te (3.33 to 3.34 Å) contacts, for the two new faces together.", "Another cut of this face gives 0.54 J/m², as the mean of its two sides.", "The remaining notes are on the crystal's structure and ground state.", "In r²SCAN+rVV10, a gap as narrow as this crystal's is often half the real one, or less."]}, "run_times": {"this_property": ["The learned potential PET-OMat, first guess at the structure, which DFT may not use (8 atoms): 8 s on 4 vCPUs (Intel Xeon).", "The learned potential PET-OMat, screening and relaxations of candidate slabs, 3 runs (at most 128 atoms): from 41 s (1 face) to 3.1 min (12 faces) on 16 vCPUs, summing to 4.6 min.", "r²SCAN+rVV10 relaxation in a fixed cell, 6 runs (cell with vacuum): from 53 s (24 atoms, 30 k-points, 5 steps) to 2.0 min (24 atoms, 30 k-points, 6 steps) on 16 vCPUs (AMD EPYC), summing to 8.4 min.", "r²SCAN+rVV10 single point, 10 runs: from 26 s (8 atoms, 891 k-points) to 1.7 min (48 atoms, 35 k-points, cell with vacuum) on 16 vCPUs (AMD EPYC), summing to 11 min.", "r²SCAN+rVV10 single point with band energies, 6 runs (cell with vacuum): from 63 s (24 atoms, 81 k-points, bands at 13 k-points) to 2.1 min (24 atoms, 63 k-points, bands at 20 k-points) on 16 vCPUs (AMD EPYC), summing to 9.5 min.", "Together these used 8.9 vCPU-hours.", "These runs were for 6 cuts of its faces together."]}}